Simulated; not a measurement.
{"formula": "HfGe2", "space_group": "Cmcm", "property": "dilute substitutional solute", "of": {"solute": "In"}, "method": {"name": "r²SCAN supercell, relaxed in a fixed cell and corrected for its strain", "program": "dft", "known_error": "In pure non-magnetic metals, plain r²SCAN missed 22 measured heats of solution by 0.13 eV on average and up to 0.5, 32 changes of volume by 0.6 Å³ and up to 3.8, with transition metals' the worst, and 18 bindings with a vacancy by 0.07 eV and up to 0.2, and all three heats at saturation were 0.3 to 0.7 eV too high; no compound was checked."}, "notes": ["One atom of In took the place of one of Ge or Hf in a supercell of 54 atoms that repeats every 9.4 Å, and the atoms were relaxed in the fixed cell. Each of three unlike sites was calculated.", "An element's sites are numbered in the order in which the structure lists them.", "The values leave out spin–orbit coupling."], "structure": {"cell": {"a": 3.788, "b": 15.046, "c": 3.747}, "sites": [["Hf", "4c", 0, 0.1065, 0.25], ["Ge", "4c", 0, 0.4409, 0.25], ["Ge", "4c", 0, 0.7499, 0.25]], "relaxed_in": "r²SCAN", "starting_structure": "a measured one from the Crystallography Open Database"}, "values": {"replaces": "Ge", "site": ["Ge", "4c", 0, 0.7499, 0.25], "heat_of_solution_from_its_element_eV": 0.33, "chemical_potential_of_the_replaced_atom_for_that_heat_from_its_element_eV": -0.06, "heat_of_solution_at_saturation_eV": 0.33, "change_of_volume_Å3_per_solute_atom": 5.1}, "ground_state": {"method": "r²SCAN", "program": "dft", "energy_above_hull_meV_per_atom": 0, "magnetic_order": "none"}, "notes_on_the_results": {"notes": ["Its heat of solution on Ge2 is 0.33 eV, counted from tetragonal In (space group I4/mmm). That is for the growth of the host that favours the solute most, with a chemical potential, counted from the element at 0 K, of −0.06 eV for Ge, in equilibrium with solid HfGe (structure by analogy). The heat would be 0.66 eV on Ge1 and 2.64 eV on Hf, in the growth that favours each. So those differences needn't be site preferences. The In prefers the site of Ge2 to that of Hf by 2.43 eV where the host is grown poorest in Ge, and the site of Ge2 to that of Hf by 2.25 eV where it is poorest in Hf. None of the compounds of In that were calculated would form first in that growth, so the heat at saturation is the same. The higher the heat at saturation, the less dissolves.", "With the In on Ge2, relaxing moves the nearest atoms: 4 Ge by 0.05 Å outwards; 4 Hf by 0.09 Å outwards. The In stays on the site, and as nearest neighbours has 4 Ge at 2.72 Å and 4 Hf at 2.95 Å. By the cell's stress and the host's bulk modulus, each atom of In would swell the crystal by 5.1 Å³, or 29% of a mean atom's volume. This state has no moments, and no run started with one on the solute.", "On Ge1 the In would change the volume by +6.9 Å³, and has 2 Ge at 2.65 Å and 4 Hf at 2.84 Å. On Hf it would change the volume by +11.2 Å³, and has 10 Ge at 2.83 to 3.27 Å.", "No site between the atoms was calculated. Each cell was relaxed again after the In had been pushed 0.3 Å off its place, so that no symmetry could hold it. That gained no more than 0.02 eV. A lower form may still have been missed. Zero-point motion and the entropy of vibrations are left out."]}, "run_times": {"this_property": ["Choice of a supercell: 3 s on 16 vCPUs (AMD EPYC).", "r²SCAN single point (6 atoms, 1,296 k-points): 21 s on 4 vCPUs (AMD EPYC).", "r²SCAN single point, 2 runs (6 atoms, 1,296 k-points): 23 s each on 4 vCPUs (AMD EPYC).", "r²SCAN single point, 3 runs (54 atoms, 144 k-points): 2.1 to 2.2 min each on 16 vCPUs (AMD EPYC), summing to 6.5 min.", "r²SCAN relaxation in a fixed cell, 9 runs (54 atoms, 16 k-points): from 33 s (4 steps) to 84 s (6 steps) on 16 vCPUs (AMD EPYC), summing to 7.8 min.", "Together these used 3.9 vCPU-hours.", "Its runs, timed or not, include those on the perfect crystal, but not any shared ones behind its elements' energies and its competing phases."]}}